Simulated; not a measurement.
{"formula": "NaC6O2Br4", "space_group": "P2_1/c", "property": "electric field gradients and quadrupole couplings", "method": {"name": "r²SCAN+rVV10", "program": "dft", "known_error": "In our tests on 74 crystals, none a known magnet or with a U, 83 quadrupole couplings lay typically 10% from the measured ones, but small ones can be far off, and in four salts with nearly degenerate d orbitals Fe's Mössbauer splittings were mostly 1.6 to 3 times too large."}, "notes": ["The gradients are for atoms at rest. Vzz is the tensor's principal value of largest size. A coupling is the size of eQVzz/h, for the isotope's tabulated quadrupole moment Q (Stone, IAEA, INDC(NDS)-0833, 2021). A site's number counts its element's sites in the structure's order.", "The gradients are those of the magnetic state, whose order, uneven filling of the orbitals or slight distortion can give a site a gradient or an asymmetry that the structure's symmetry forbids. Where it makes a site's atoms differ, the largest is given. An NQR line leaves out the hyperfine field of that order, which would split it.", "The remaining notes are on the crystal's structure and ground state.", "r²SCAN+rVV10 can choose the wrong magnetic order, or give one to a crystal that really has none."], "caution": "Some of these results are doubtful; see the notes after them.", "structure": {"cell": {"a": 8.131, "b": 3.673, "c": 16.388, "beta": 111.8}, "sites": [["Na", "2a", 0, 0, 0], ["C", "4e", 0.3118, 0.0057, 0.4835], ["C", "4e", 0.3796, 0.6337, 0.9194], ["C", "4e", 0.4429, 0.1415, 0.5646], ["O", "4e", 0.1492, 0.0063, 0.4699], ["Br", "4e", 0.2072, 0.706, 0.3131], ["Br", "4e", 0.3537, 0.183, 0.1479]], "relaxed_in": "r²SCAN+rVV10", "starting_structure": "a measured one from the Crystallography Open Database"}, "values": {"sites": {"Na": {"Vzz_1e21_V_per_m2": 1.61, "asymmetry": 0.83, "isotope": "23Na", "quadrupole_coupling_size_MHz": 4.06, "highest_NQR_line_MHz": 2.25}, "C1": {"Vzz_1e21_V_per_m2": 2.56, "asymmetry": 0.25}, "C2": {"Vzz_1e21_V_per_m2": 2.53, "asymmetry": 0.95}, "C3": {"Vzz_1e21_V_per_m2": 2.63, "asymmetry": 0.87}, "O": {"Vzz_1e21_V_per_m2": -15.7, "asymmetry": 0.34, "isotope": "17O", "quadrupole_coupling_size_MHz": 9.69, "highest_NQR_line_MHz": 2.84}, "Br1": {"Vzz_1e21_V_per_m2": 78.8, "asymmetry": 0.17, "Vzz_axis": "towards a neighbouring C", "isotope": "79Br", "quadrupole_coupling_size_MHz": 588, "highest_NQR_line_MHz": 296}, "Br2": {"Vzz_1e21_V_per_m2": 78.1, "asymmetry": 0.14, "Vzz_axis": "towards a neighbouring C", "isotope": "79Br", "quadrupole_coupling_size_MHz": 583, "highest_NQR_line_MHz": 292}}}, "ground_state": {"method": "r²SCAN+rVV10", "program": "dft", "energy_above_hull_meV_per_atom": 324, "magnetic_order": "antiferromagnetic"}, "notes_on_the_results": {"notes": ["By Löwdin's projections, Br1's p orbital along the axis of Vzz holds 1.17 electrons, and the two across it 1.93 each on average; Br2's p orbital along the axis of Vzz holds 1.17 electrons, and the two across it 1.92 each on average. These counts move charge from anions to cations, so they compare only between sites with like neighbours, and to about 0.03 electron. In our tests such counts followed large changes of a gradient, but not always those of about 10%.", "Where the asymmetry is near 1, Vzz's sign and axis say little.", "The remaining notes are on the crystal's structure and ground state.", "Where a spin is spread over several atoms, as here, the gap in r²SCAN+rVV10 was typically about half of HSE06's in our tests."]}, "run_times": {"this_property": ["r²SCAN+rVV10 single point with electric field gradients (52 atoms, 50 k-points, spin-polarised): 2.5 min on 16 vCPUs (AMD EPYC).", "r²SCAN+rVV10 single point (52 atoms, 50 k-points, spin-polarised): 2.5 min on 16 vCPUs (AMD EPYC).", "Together these used 79 vCPU-minutes."]}}